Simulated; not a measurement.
{"formula": "SrSiO3", "space_group": "Pm-3m", "property": "infrared spectrum", "method": {"name": "r²SCAN, from the harmonic vibrations at Γ and the Born charges", "program": "dft", "known_error": "In our tests of r²SCAN on 200 measured infrared and Raman lines of 41 crystals, half of the frequencies were within 1.6% and nine in ten within 7%, soft ones worst, but no intensity was compared with a measurement."}, "notes": ["By symmetry, the optical modes are 3T1u, seen in infrared spectra alone; and T2u, seen in neither.", "Only a few kinds of bond are examined in naming a mode's motion, so it may also stretch others.", "The lines are at their harmonic, transverse frequencies. Stability away from Γ wasn't calculated. Intensities are areas, averaged over directions and for a mole of the formula as it's written. A relative one has the largest as 100, and is null where symmetry forbids the line. Only the main shares of the kinetic energy are given.", "The remaining notes are on the crystal's structure and ground state.", "The gap in r²SCAN is typically 20 to 30% too narrow, by our tests."], "caution": "The crystal's structure or ground state is in some doubt; see the notes after the results.", "values": {"infrared_active_lines": 3, "strongest_line_cm-1": 342, "its_intensity_km_per_mol": 4162, "total_intensity_km_per_mol": 5174, "highest_polar_longitudinal_frequency_cm-1": 783, "lines": [{"frequency_cm-1": 255, "symmetry": "T1u", "relative_intensity": 21, "raman_active": false, "kinetic_energy": "Sr 46%, O 41%"}, {"frequency_cm-1": 342, "symmetry": "T1u", "relative_intensity": 100, "raman_active": false, "kinetic_energy": "Si 70%, O 30%", "motion": "stretches Si–O"}, {"frequency_cm-1": 399, "symmetry": "T2u", "relative_intensity": null, "raman_active": false, "kinetic_energy": "O 100%"}, {"frequency_cm-1": 634, "symmetry": "T1u", "relative_intensity": 4, "raman_active": false, "kinetic_energy": "O 100%", "motion": "stretches Si–O"}]}, "structure": {"cell": {"a": 3.658}, "sites": [["Sr", "1a", 0, 0, 0], ["Si", "1b", 0.5, 0.5, 0.5], ["O", "3c", 0, 0.5, 0.5]], "relaxed_in": "r²SCAN", "starting_structure": "a calculated one from the Materials Project"}, "ground_state": {"method": "r²SCAN", "program": "dft", "energy_above_hull_meV_per_atom": 278, "magnetic_order": "none"}, "notes_on_the_results": {"notes": ["The Born charges, as means over directions and each element's atoms, are 2.59 for Sr, 4.25 for Si and −2.28 for O. A line's dipole needn't follow from the mean Born charges, since their principal values run from −3.15 to −1.85 for O. A flat surface's strongest phonon polariton, at which the permittivity is −1, lies at 720 cm⁻¹.", "The remaining notes are on the crystal's structure and ground state.", "The crystal lies 278 meV per atom above another structure of this formula, a measured one (COD 2006166) in space group C2/c."]}, "run_times": {"this_property": ["r²SCAN DFPT Γ-point phonons, permittivity and Born charges with their ground state (5 atoms, 256 k-points, further k-points of its own for the field's response): 11 s on 4 vCPUs (AMD EPYC)."]}}